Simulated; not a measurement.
{"formula": "Al2C", "space_group": "P-3m1", "property": "orbital make-up of the electronic states", "method": {"name": "r²SCAN, with Löwdin's projections of the states", "program": "our DFT code", "known_error": "In our tests on 61 crystals, our DFT code and VASP agreed within 0.05 eV on a centre and 1 point on a share nine times in ten, but another choice of orbitals often changes a share by 10 to 60% of itself, and typically moves a centre by 0.1 eV, or by 0.3 for an early metal's d and 0.7 for a metal's p."}, "notes": ["Our DFT code projects the states on free atoms' orbitals, made orthogonal by Löwdin's method, and our own script averages over energy, so counts and shares are approximate.", "A shell's centre is the mean energy of the middle 80% of its filled states, over all its element's atoms, and its marks are the means around their 10% and 90% points. Its count includes its share of the bonds, so a formally empty shell has one too.", "Energies are from the Fermi level, and states are counted down to −17 eV. A shell may have gaps between its marks, so its centre is a mean and needn't be a level. Weight in a distant band can pull a mark far out, and the centre too.", "Densities of states are of both spins, and are converged to about 5%, except beside narrow peaks and in dips. Those at the Fermi level are averaged over about 0.1 eV, so beside a steep edge they take in its tail.", "The rest of the states lies in shells that aren't named, such as most elements' outer s, or in no orbital, as between the atoms."], "structure": {"cell": {"a": 3.076, "c": 4.482}, "sites": [["Al", "2d", "1/3", "2/3", 0.2312], ["C", "1a", 0, 0, 0]], "relaxed_in": "r²SCAN", "starting_structure": "a calculated one from the Open Quantum Materials Database"}, "values": {"filled_shells": {"Al 3p": {"electrons_per_atom": 1.7, "centre_eV": null, "lower_mark_eV": null, "upper_mark_eV": -1.2}, "C 2p": {"electrons_per_atom": 3.9, "centre_eV": -3.86, "lower_mark_eV": -7.4, "upper_mark_eV": -1.1}}, "states_at_the_fermi_level_per_eV_per_atom": 0.14, "mean_states_per_eV_per_atom_in_ranges_from_the_fermi_level": {"−1.5 to 0 eV": 0.29, "−0.3 to 0 eV": 0.13, "0 to 0.3 eV": 0.13, "0 to 1.5 eV": 0.14}, "shares_at_the_fermi_level_percent": {"Al 3p": 48, "C 2p": 34, "the rest": 17}, "states_at_the_fermi_level_per_eV_per_atom_of_its_element": {"Al 3p": 0.098, "C 2p": 0.14}}, "ground_state": {"method": "r²SCAN", "program": "our DFT code", "energy_above_hull_meV_per_atom": 118, "magnetic_order": "none"}, "notes_on_the_results": {"notes": ["Part of Al 3p lies far down, among the s bands, which pull its lower mark down to −13.0 eV, and can pull its centre too, which comes out at −5.57 eV, so neither is given as a value.", "Within 1.5 eV of the Fermi level the density of states, per eV and atom and averaged over about 0.1 eV, is highest (0.49) at the lower end of that range. Within 1.5 eV of the Fermi level it is lowest (0.089) at +0.35 eV."]}, "run_times": {"this_property": ["Our DFT code, r²SCAN single point with density of states (3 atoms, 1,352 k-points, 9,375-point k-mesh for the density of states): 8 s on 4 vCPUs (AMD EPYC)."]}}